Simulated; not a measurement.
{"material": "amorphous SiO₂/largely crystalline HfO₂ with an oxide layer of 75% V and 25% W", "family": "dipole layers between amorphous silica and largely crystalline hafnia", "design": {"dopant": "W", "codopant": "V", "share": 75}, "added_cations_1e14_per_cm2": {"V": 5.44, "W": 1.81}, "method": "Learned potentials made this structure. NEP89 quenched the two films, and PET-MAD relaxed them, and then, with every mass set to 25 u, melted the middle of the stack at 5000 K, held it at 3200 K for 4.5 ps, cooled it to 1400 K in 9 ps and then to 100 K, and relaxed it. r²SCAN at 500 eV (PAW, Γ point, dipole correction) then relaxed it for up to 12 steps, towards 0.12 eV/Å. Atoms tagged 0 stayed where the potentials put them, and those tagged 2 moved as one body. The undoped stacks' and crystalline oxides' values were calculated beforehand in the DFT code, with the same PAW files. A threshold shift is the vacuum step of a blank, which is the same stack with a layer of HfO₂, less this stack's.", "check_against_measurements": "This method missed its check: for six elements, differences between mean shifts were 0.32 V off, where 0.25 was allowed and predicting no change gives 0.44. That supports a large change's direction, and not its size. The other quantities are unchecked. No measured shift was compared for V. No measured shift was compared for W.", "limits": "There is no silicon channel, gate metal or fixed charge, and the layer was put at the interface by hand. The potentials have no explicit long-range electrostatics. PET-MAD's energies favour large dipoles more than r²SCAN's do, so it probably exaggerates differences between layers. The slab's free faces can set its gap. The melt's height is fixed by an assumed volume for each oxide, which the added thickness mostly repeats.", "note": "This is one small glass. Its step scatters from glass to glass by 0.6 to 1.2 V, depending on the layer, so only the mean of many is a prediction. A state's shares are as the DFT code divides it among the atoms, and another division would give other shares.", "zero_of_the_shifts": "The blank only adds HfO₂ to HfO₂, which should shift nothing, yet its vacuum step lies 0.26 ± 0.05 V from that of the stack with no layer, for an unknown cause. So the zero of these shifts is unsure by about that much, and those from the blank were mostly more negative than the measured ones. This layer's mean shift is negative from the blank and positive from the stack with no layer, so the calculation doesn't show which way it moves a threshold.", "threshold_shift_of_all_cells_V": {"mean": -0.19, "standard_error": 0.072, "cells": 119, "mean_from_the_stack_with_no_layer": 0.081}, "r2SCAN": {"vacuum_step_hafnia_less_silica_eV": -2.255, "slab_gap_eV": 2.703, "highest_filled_state_shares": {"O": 0.96, "Si": 0.0, "Hf": 0.03, "V": 0.01, "W": 0.0}, "lowest_empty_state_shares": {"O": 0.26, "Si": 0.0, "Hf": 0.04, "V": 0.7, "W": 0.0}, "threshold_shift_V": 0.755, "largest_force_left_eV_per_angstrom": 0.049, "dopants": {"V": {"effective_coordination_number": 3.79, "oxygen_bond_angstrom": 1.713, "share_of_its_oxygens_on_Si": 0.12, "share_of_its_oxygens_on_Hf": 0.67}, "W": {"effective_coordination_number": 4.4, "oxygen_bond_angstrom": 1.825, "share_of_its_oxygens_on_Si": 0.2, "share_of_its_oxygens_on_Hf": 0.3}}, "Si_O_Si_bridges": 45, "oxygens_on_one_Si": 6, "O_O_bonds": 0}, "structure_from_the_learned_potentials": {"cell_angstrom": [10.5, 10.5, 30.0], "elements": "O Si O O O O Si O O O Si O O O Si O O Si O Si O Si O O O Si O Si Si O Si Si O O O O Si O O O O O Si O O O O O Si Si Si Si O O O O O O O O Si O O Si Si Si O O Si O Si O O Hf O Hf Hf Hf Hf O Hf O Hf Hf O O Hf O Hf O Hf O Hf O O Hf O O O Hf O Hf O O O O O O O O O O Hf O O O O O O O O O O O Hf Hf Hf O Hf O O Hf O O O O Hf O Hf O Hf O O O O O O O O O V O O O O V O O W V O V V O O O O O W O V O O", "tags": "01010000100110100100010101110100001000111101111011010101101111101001001111221122122112121211222211111221222112212122211112221221111212111222212111111111111111111111111111111", "positions_angstrom": [[2.121, 7.28, 5.12], [5.875, 9.024, 9.73], [10.264, 1.556, 7.855], [5.221, 1.86, 11.509], [2.691, 8.242, 7.609], [8.355, 8.876, 6.674], [4.831, 10.38, 6.004], [0.05, 10.174, 5.894], [7.148, 0.478, 12.571], [6.27, 8.581, 8.242], [0.687, 0.964, 6.631], [3.46, 7.275, 12.22], [1.493, 2.84, 9.81], [10.127, 7.461, 5.491], [0.696, 7.695, 11.031], [0.096, 8.623, 7.907], [5.405, 4.219, 6.27], [6.442, 5.3, 9.616], [1.073, 3.748, 7.46], [0.381, 2.865, 8.614], [3.674, 9.359, 5.425], [8.241, 3.314, 10.191], [3.021, 3.514, 5.597], [6.053, 0.105, 9.966], [0.8, 4.905, 5.136], [2.254, 4.417, 15.162], [3.515, 3.408, 15.298], [3.779, 1.098, 11.361], [0.868, 6.426, 5.704], [2.555, 5.557, 14.057], [1.425, 3.586, 5.884], [3.498, 0.993, 8.226], [4.831, 1.484, 5.53], [4.603, 10.494, 7.596], [7.903, 1.782, 10.532], [6.742, 6.724, 6.513], [9.913, 8.779, 6.444], [4.023, 2.496, 7.828], [3.353, 0.833, 9.801], [2.605, 4.721, 11.544], [6.998, 8.508, 10.776], [8.158, 4.133, 11.598], [6.857, 8.356, 6.756], [5.903, 5.306, 11.165], [0.936, 6.646, 12.241], [9.611, 3.516, 9.386], [7.722, 6.349, 9.613], [1.055, 6.288, 7.322], [2.431, 6.035, 12.512], [7.122, 5.215, 12.285], [1.317, 7.613, 8.212], [8.128, 7.38, 10.838], [0.813, 2.128, 5.481], [9.632, 7.973, 10.753], [2.126, 0.716, 7.374], [3.843, 10.111, 12.025], [2.669, 2.101, 11.986], [6.137, 9.443, 5.76], [7.044, 3.848, 9.244], [1.324, 7.023, 9.69], [3.359, 8.694, 11.393], [0.382, 3.504, 12.124], [5.818, 8.839, 16.451], [5.452, 5.758, 6.883], [6.6, 1.052, 11.155], [3.242, 7.932, 6.092], [4.287, 6.706, 6.276], [4.381, 8.491, 10.12], [4.372, 2.923, 6.285], [5.309, 5.519, 8.49], [1.803, 3.31, 11.335], [7.929, 6.632, 12.252], [2.087, 1.355, 16.345], [6.428, 0.236, 16.976], [2.578, 3.351, 22.859], [4.329, 4.766, 23.345], [5.774, 8.1, 20.693], [9.33, 3.012, 20.768], [4.328, 10.013, 23.358], [6.083, 5.878, 23.065], [8.047, 0.33, 19.666], [9.577, 3.348, 22.863], [0.828, 4.763, 23.345], [4.179, 0.096, 19.348], [1.541, 9.49, 14.934], [2.578, 0.626, 23.062], [9.317, 7.828, 20.89], [4.327, 8.639, 24.83], [7.73, 5.458, 15.465], [7.824, 3.39, 24.818], [7.524, 5.468, 19.45], [7.647, 1.893, 20.941], [9.579, 2.097, 24.447], [2.578, 8.6, 22.875], [4.325, 3.394, 24.816], [0.829, 10.011, 23.358], [9.804, 1.408, 19.512], [7.471, 6.946, 20.949], [1.036, 0.306, 21.272], [2.54, 7.798, 20.78], [6.129, 0.661, 19.022], [7.83, 4.763, 23.348], [0.828, 6.198, 24.876], [7.754, 9.52, 21.154], [4.329, 0.954, 24.875], [6.075, 3.353, 22.861], [6.076, 8.601, 22.875], [2.411, 1.384, 19.278], [4.992, 8.788, 18.942], [0.829, 0.953, 24.877], [0.831, 3.392, 24.816], [9.828, 9.232, 19.599], [2.579, 7.344, 24.454], [6.192, 3.714, 19.531], [7.834, 6.197, 24.878], [9.578, 0.62, 23.067], [6.08, 0.626, 23.064], [7.904, 9.572, 17.954], [8.049, 4.554, 21.229], [0.973, 3.514, 14.71], [1.74, 8.948, 11.176], [9.58, 5.876, 23.06], [9.576, 8.597, 22.873], [4.328, 6.199, 24.874], [9.352, 8.196, 17.548], [7.827, 10.011, 23.36], [6.079, 2.101, 24.445], [0.162, 9.954, 17.286], [2.209, 1.971, 21.193], [4.374, 1.835, 20.815], [0.786, 7.43, 17.3], [2.579, 2.102, 24.444], [6.079, 6.694, 18.777], [2.577, 5.878, 23.06], [2.376, 9.244, 19.389], [0.689, 7.226, 21.185], [0.833, 0.06, 19.161], [7.829, 0.952, 24.88], [9.58, 7.344, 24.454], [0.829, 8.639, 24.83], [6.08, 7.346, 24.456], [4.501, 4.348, 21.279], [7.824, 8.638, 24.832], [5.745, 1.916, 15.952], [3.91, 0.723, 14.346], [2.402, 6.361, 19.207], [5.908, 6.333, 16.156], [2.026, 5.045, 16.644], [9.053, 6.803, 18.989], [8.595, 7.097, 16.101], [5.583, 3.12, 20.956], [4.289, 6.983, 21.187], [9.106, 3.984, 18.927], [10.102, 0.894, 14.984], [8.843, 2.355, 13.537], [2.167, 6.55, 17.569], [7.953, 1.717, 17.535], [9.376, 5.081, 13.937], [8.551, 0.435, 13.843], [5.327, 7.465, 17.255], [0.842, 3.365, 21.016], [8.392, 3.337, 17.441], [0.913, 0.154, 15.801], [6.706, 4.964, 13.806], [7.183, 4.567, 17.331], [4.285, 0.398, 17.242], [9.086, 3.754, 15.982], [4.362, 9.714, 21.232], [3.938, 1.638, 15.76], [7.625, 10.386, 15.256], [10.049, 3.606, 13.669], [9.413, 9.635, 13.156], [3.563, 7.391, 16.98]]}, "structure_after_r2SCAN": {"cell_angstrom": [10.5, 10.5, 30.0], "elements": "O Si O O O O Si O O O Si O O O Si O O Si O Si O Si O O O Si O Si Si O Si Si O O O O Si O O O O O Si O O O O O Si Si Si Si O O O O O O O O Si O O Si Si Si O O Si O Si O O Hf O Hf Hf Hf Hf O Hf O Hf Hf O O Hf O Hf O Hf O Hf O O Hf O O O Hf O Hf O O O O O O O O O O Hf O O O O O O O O O O O Hf Hf Hf O Hf O O Hf O O O O Hf O Hf O Hf O O O O O O O O O V O O O O V O O W V O V V O O O O O W O V O O", "tags": "01010000100110100100010101110100001000111101111011010101101111101001001111221122122112121211222211111221222112212122211112221221111212111222212111111111111111111111111111111", "positions_angstrom": [[2.121, 7.28, 5.12], [5.908, 8.94, 9.758], [10.264, 1.556, 7.855], [5.283, 1.789, 11.528], [2.691, 8.242, 7.609], [8.355, 8.876, 6.674], [4.831, 10.38, 6.004], [0.05, 10.174, 5.894], [7.235, 0.364, 12.538], [6.27, 8.581, 8.242], [0.687, 0.964, 6.631], [3.528, 7.197, 12.292], [1.527, 2.79, 9.772], [10.127, 7.461, 5.491], [0.75, 7.581, 11.072], [0.096, 8.623, 7.907], [5.405, 4.219, 6.27], [6.439, 5.239, 9.609], [1.073, 3.748, 7.46], [0.381, 2.865, 8.614], [3.674, 9.359, 5.425], [8.239, 3.239, 10.16], [3.021, 3.514, 5.597], [6.064, 0.017, 9.997], [0.8, 4.905, 5.136], [2.464, 4.039, 15.039], [3.644, 2.926, 15.102], [3.835, 1.042, 11.347], [0.868, 6.426, 5.704], [2.711, 5.254, 13.993], [1.425, 3.586, 5.884], [3.498, 0.993, 8.226], [4.831, 1.484, 5.53], [4.603, 10.494, 7.596], [7.927, 1.696, 10.471], [6.742, 6.724, 6.513], [9.913, 8.779, 6.444], [4.023, 2.496, 7.828], [3.389, 0.794, 9.8], [2.71, 4.67, 11.436], [7.057, 8.421, 10.778], [8.164, 3.992, 11.602], [6.857, 8.356, 6.756], [5.924, 5.215, 11.168], [1.032, 6.503, 12.255], [9.622, 3.509, 9.396], [7.74, 6.261, 9.621], [1.055, 6.288, 7.322], [2.538, 5.909, 12.503], [7.144, 5.082, 12.283], [1.317, 7.613, 8.212], [8.161, 7.266, 10.86], [0.813, 2.128, 5.481], [9.68, 7.821, 10.799], [2.126, 0.716, 7.374], [3.861, 10.066, 12.03], [2.73, 2.061, 11.966], [6.137, 9.443, 5.76], [7.035, 3.785, 9.226], [1.369, 7.006, 9.685], [3.401, 8.615, 11.449], [0.481, 3.486, 12.072], [5.98, 8.38, 16.538], [5.452, 5.758, 6.883], [6.652, 0.972, 11.15], [3.242, 7.932, 6.092], [4.287, 6.706, 6.276], [4.424, 8.403, 10.178], [4.372, 2.923, 6.285], [5.309, 5.519, 8.49], [1.895, 3.268, 11.273], [7.945, 6.5, 12.266], [2.222, 0.893, 16.274], [6.584, -0.193, 16.962], [2.754, 2.654, 22.876], [4.505, 4.068, 23.361], [5.951, 7.433, 20.715], [9.508, 2.409, 20.756], [4.504, 9.315, 23.375], [6.259, 5.18, 23.081], [8.22, -0.28, 19.679], [9.753, 2.65, 22.88], [1.004, 4.065, 23.361], [4.343, -0.478, 19.34], [1.554, 9.142, 14.762], [2.754, -0.072, 23.079], [9.494, 7.233, 20.864], [4.503, 7.941, 24.847], [7.822, 5.032, 15.481], [8.001, 2.692, 24.834], [7.688, 4.89, 19.474], [7.8, 1.291, 20.945], [9.755, 1.399, 24.463], [2.754, 7.902, 22.891], [4.501, 2.696, 24.832], [1.006, 9.313, 23.375], [9.968, 0.813, 19.521], [7.672, 6.309, 21.021], [1.213, -0.315, 21.272], [2.76, 7.232, 20.761], [6.306, 0.051, 19.037], [8.007, 4.066, 23.365], [1.004, 5.5, 24.892], [7.941, 8.889, 21.159], [4.505, 0.257, 24.892], [6.252, 2.655, 22.877], [6.252, 7.903, 22.892], [2.559, 0.804, 19.288], [5.14, 8.188, 18.972], [1.005, 0.255, 24.893], [1.007, 2.694, 24.832], [9.983, 8.666, 19.575], [2.755, 6.646, 24.471], [6.377, 3.065, 19.504], [8.01, 5.499, 24.895], [9.754, -0.078, 23.084], [6.257, -0.072, 23.081], [8.12, 9.124, 17.877], [8.197, 3.901, 21.237], [1.106, 3.23, 14.626], [1.776, 8.843, 11.268], [9.756, 5.178, 23.077], [9.753, 7.899, 22.89], [4.505, 5.501, 24.891], [9.527, 7.682, 17.543], [8.003, 9.313, 23.377], [6.255, 1.403, 24.462], [0.369, 9.432, 17.244], [2.38, 1.342, 21.208], [4.554, 1.17, 20.833], [0.928, 6.875, 17.312], [2.756, 1.404, 24.461], [6.248, 6.144, 18.87], [2.753, 5.18, 23.076], [2.546, 8.666, 19.351], [0.886, 6.694, 21.144], [1.01, -0.53, 19.14], [8.005, 0.254, 24.897], [9.756, 6.646, 24.471], [1.005, 7.941, 24.847], [6.256, 6.649, 24.472], [4.734, 3.669, 21.293], [8.0, 7.94, 24.848], [5.839, 1.6, 16.143], [4.267, 0.204, 14.443], [2.616, 5.79, 19.177], [6.044, 5.859, 16.267], [2.305, 4.587, 16.566], [9.169, 6.265, 18.978], [8.72, 6.64, 16.105], [5.815, 2.439, 20.931], [4.46, 6.328, 21.2], [9.305, 3.434, 18.931], [10.121, 0.518, 15.06], [9.084, 2.048, 13.435], [2.358, 6.05, 17.55], [8.116, 1.26, 17.52], [9.435, 4.809, 13.967], [8.62, 0.181, 13.807], [5.462, 7.017, 17.342], [1.014, 2.756, 21.06], [8.58, 2.867, 17.414], [0.99, -0.261, 15.747], [6.763, 4.74, 13.8], [7.364, 4.091, 17.377], [4.422, -0.057, 17.276], [9.224, 3.331, 15.938], [4.477, 9.031, 21.237], [4.087, 1.21, 15.78], [7.616, 10.091, 15.16], [10.18, 3.385, 13.614], [9.443, 9.381, 13.088], [3.707, 6.964, 16.975]]}, "run_times": ["melt and quench of 2 cells with the learned potential PET-MAD, 64 runs (173 atoms): 3,516 to 6,441 s each on 4 vCPUs (AMD EPYC).", "r²SCAN relaxation, 128 runs (173 atoms): 107 to 1,546 s each on 16 vCPUs (AMD EPYC, Intel Xeon).", "HSE06 single point, 4 runs (173 atoms): 647 to 3,188 s each on 16 vCPUs (AMD EPYC, Intel Xeon)."]}